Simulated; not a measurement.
{"formula": "CaO", "space_group": "Fm-3m", "property": "band gap", "method": {"name": "HSE06, without phonons or spin–orbit coupling, but for the values that name the coupling", "program": "dft", "known_error": "In our tests on four oxides of alkali or alkaline-earth metals to which it gave over 4 eV, HSE06 was 1.0 to 1.7 eV narrower than the measured band gap."}, "notes": ["In hindsight, the tests on four oxides probably overstate HSE06's error by about a fifth, since for Li₂O and CaO they set its indirect gap against a measured one that is probably direct. With its direct gaps for those two, HSE06 is about 0.8 to 1.35 eV too narrow."], "values": {"band_gap_eV": 5.31, "gap_type": "indirect", "valence_top_at": "Γ", "conduction_bottom_at": "X", "least_direct_gap_eV": 5.73, "least_direct_gap_at": "X", "band_gap_with_spin_orbit_eV": 5.3}, "measured": ["The measured band gap is 7 eV, at an unstated temperature, taken here to be of the form with space group Fm-3m (quoted by Jana and Śmiga, arXiv:2611.38481, 2026).", "The measured least direct gap is 7.08 eV, at Γ, at an unstated temperature (quoted on the web site homepages.ucl.ac.uk).", "The measured optical gap is 6.9 eV, at an unstated temperature, taken here to be of the form with space group Fm-3m (quoted by Sharma and Sierka, Journal of Chemical Theory and Computation, 2024).", "A measured gap includes the effects of vibrations and of spin–orbit coupling, which usually narrow it, and an optical one is lower again by the exciton's binding. Where the gap is indirect, a value that isn't said to be direct or indirect may be the lowest direct gap.", "A measured optical gap includes the effect of vibrations, which usually narrow it, by as much as 1 eV in the widest gaps. The exciton's binding lowers it too, and only some calculations include that. It can lie above a calculated one where the gap is indirect or forbidden, or where it is read from a Tauc plot, which depends on the kind of transition that is assumed.", "Measured: band gap 7.0 eV (NaCl type, approximate value).", "Measured: band gap 6.9 eV (direct, from optical data).", "Measured: smallest direct gap 6.88 eV (NaCl type, single crystal, 2 K, direct gap at X point)."], "structure": {"cell": {"a": 4.795}, "sites": [["Ca", "4a", 0, 0, 0], ["O", "4b", 0.5, 0.5, 0.5]], "relaxed_in": "r²SCAN", "starting_structure": "a measured one from the Crystallography Open Database"}, "ground_state": {"method": "r²SCAN", "program": "dft", "energy_above_hull_meV_per_atom": 0, "band_gap_eV": 4.2, "magnetic_order": "none"}, "notes_on_the_results": {"notes": ["The gap with spin–orbit coupling is HSE06's, less the 0.01 eV that the coupling takes from the gap in r²SCAN on this structure.", "It was first assigned there, but a later study of the reflectance takes the least direct gap to be at X (Kaneko et al., Journal of the Physical Society of Japan, 1983)."]}, "run_times": {"this_property": ["HSE06 single point (2 atoms, 6×6×6 k-mesh): 2 s on 16 vCPUs (Intel Xeon).", "r²SCAN+SOC single point with band energies (2 atoms, 7×7×7 k-mesh, with a search for the band edges): 3 s on 4 vCPUs (Intel Xeon).", "Together these used 44 vCPU-seconds.", "Of these, the runs added for a study of the band edges with spin–orbit coupling used 12 vCPU-seconds."]}}